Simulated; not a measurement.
{"formula": "CaAc2RhO6", "space_group": "P2_1/c", "property": "effective masses", "method": {"name": "r²SCAN without spin–orbit coupling or phonons, as the bare bands' conductivity masses, averaged over each edge's carriers at 300 K", "program": "The DFT code and BoltzTraP2 26.3.1"}, "notes": ["A carrier's mass is the harmonic mean over directions.", "The distance to the next band is the least at one k-point, among the states within 0.1 eV of the edge.", "A density-of-states mass is that of one band with both spins which would hold as many carriers.", "Spin–orbit coupling on its heavy atoms can change the masses markedly.", "The moments are held in their order, which a real crystal may have lost at 300 K. Another order, even of nearly the same energy, can halve or double a heavy mass.", "Coordinates of k are in the reciprocal axes of the conventional cell.", "The remaining notes are on the crystal's structure and ground state.", "The magnetic orders were compared without spin–orbit coupling, which is strong on Rh, and can change which is lowest.", "r²SCAN can choose the wrong magnetic order, or give one to a crystal that really has none."], "caution": "Some of these results are doubtful; see the notes after them.", "values": {"electron_mass_mₑ": 4.2, "electron_masses_by_direction_mₑ": {"at 21° from [101]": 2.3, "along b": 5.0, "at 14° from [10−1]": 11}, "electron_density_of_states_mass_mₑ": 3.5, "effective_density_of_conduction_states_at_300_K_per_cm3": 1.7e+20, "conduction_bottom_at": "zone-boundary point k = (0.5, 0.5, 0)", "distance_to_the_next_conduction_band_of_its_spin_eV": 0.0, "distance_to_the_conduction_bottom_of_the_other_spin_eV": 2.3, "hole_mass_mₑ": 5.6, "hole_masses_by_direction_mₑ": {"along b": 3.8, "at 10° from [10−1]": 4.8, "at 25° from [101]": 16}, "hole_density_of_states_mass_mₑ": 6.6, "effective_density_of_valence_states_at_300_K_per_cm3": 4.2e+20, "valence_top_at": "near k = (0.5, 0.36, 0)", "distance_to_the_next_valence_band_of_its_spin_eV": 0.0, "distance_to_the_valence_top_of_the_other_spin_eV": 0.22}, "structure": {"cell": {"a": 5.839, "b": 5.936, "c": 10.068, "beta": 125.31}, "sites": [["Ca", "2a", 0, 0, 0], ["Rh", "2d", 0.5, 0, 0.5], ["Ac", "4e", 0.2611, 0.0449, 0.7494], ["O", "4e", 0.1822, 0.0229, 0.2669], ["O", "4e", 0.2676, 0.6979, 0.0466], ["O", "4e", 0.3567, 0.2267, 0.0467]], "relaxed_in": "r²SCAN", "starting_structure": "a calculated one from the Alexandria database"}, "ground_state": {"method": "r²SCAN", "program": "dft", "energy_above_hull_meV_per_atom": 0, "magnetic_order": "ferromagnetic"}, "notes_on_the_results": {"notes": ["Two bands of one spin meet at the conduction bottom, to within 5 meV.", "The gap of these bands, 0.20 eV, is well under HSE06's, 1.68, but HSE06 can overstate the gaps of such compounds, so either may be the nearer.", "The real crystal may be a metal, without these band edges.", "The remaining notes are on the crystal's structure and ground state.", "Without a U, the gap in r²SCAN of a compound with moments on an open d shell can be several times too narrow."], "on_the_method": {"known_error": "We have no test on magnets or on bands as narrow as its electrons' and holes', whose masses depend strongly on the functional, and whose real carriers often hop as small polarons."}}, "run_times": {"this_property": ["r²SCAN single point with band energies, 7 runs (20 atoms, 160 k-points, spin-polarised): from 56 s (bands at 2 k-points) to 3.6 min (bands at 265 k-points) on 16 vCPUs (Intel Xeon), summing to 16 min.", "BoltzTraP2, band interpolation and Boltzmann transport (20 atoms, 10 bands, 585 irreducible k-points): 24 s on 4 vCPUs (AMD EPYC).", "Together these used 4.3 vCPU-hours."]}}